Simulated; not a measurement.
{"formula": "BaCa2LaPd", "space_group": "P4/mmm", "property": "relaxed structure and formation energy", "method": {"name": "r²SCAN", "program": "dft", "known_error": "On alloys and other crystals with few anions or none in our tests, it missed measured formation enthalpies by 0.05 eV per atom and volumes by 1.5% on average. Its competing phases and elements may have used any of our builds. Put on one zero, their energies agreed within 0.13 meV per atom in nine of ten, but about one magnetic run in fifty ended in another state."}, "notes": ["A learned potential took the relaxation's first steps, and DFT finished it. No distortion of lower symmetry was looked for, except any that an order of spins or orbitals brings, so the crystal may be unstable against one.", "The hull is built from a list of measured and predicted phases of these elements, in the same method. Most of those were relaxed by a learned potential and then loosely by DFT, which in a few left the potential's cell as it was.", "In our tests the cohesive energies of 22 transition metals missed by 0.4 eV per atom on average, and a compound carries its elements' errors in proportion.", "The states at the Fermi level are averaged over about 0.1 eV.", "Our list of phases has no other structure of this formula, so none was compared."], "values": {"formation_energy_eV_per_atom": -0.308, "energy_above_hull_meV_per_atom": 38, "cohesive_energy_eV_per_atom": 3.15, "band_gap_eV": 0.0, "states_at_fermi_level_per_eV_per_atom": 0.68, "unenhanced_sommerfeld_coefficient_mJ_per_K2_per_mol_of_atoms": 1.61, "density_g_per_cm3": 3.88, "volume_Å3_per_atom": 39.59, "magnetic_order": "none", "dimensions_of_bonding": 3, "is_polar": false, "nearest_neighbours_Å": {"La–Pd": 2.81, "Ca–Pd": 2.97, "Ba–Ca": 4.09}, "neighbours": {"Ba": "8 Ca at 4.09 Å and 4 La at 4.20 Å [cuboctahedron]", "Ca": "2 Pd at 2.97 Å (180° apart), 4 Ba at 4.09 Å and 4 La at 4.09 Å", "La": "2 Pd at 2.81 Å (180° apart), 8 Ca at 4.09 Å and 4 Ba at 4.20 Å", "Pd": "2 La at 2.81 Å and 4 Ca at 2.97 Å"}, "lowest_mixture_of_other_formulas": [{"formula": "Ca3Pd", "space_group": "Pnma", "share_of_atoms": 0.343, "formation_energy_eV_per_atom": -0.424, "structure_is_from": "the Materials Project"}, {"formula": "La7Pd3", "space_group": "P6_3mc", "share_of_atoms": 0.286, "formation_energy_eV_per_atom": -0.534, "structure_is_from": "the Materials Project"}, {"formula": "Ba", "share_of_atoms": 0.2}, {"formula": "Ca5Pd", "space_group": "Pnma", "share_of_atoms": 0.171, "formation_energy_eV_per_atom": -0.283, "structure_is_by_analogy": true}], "energy_above_that_mixture_meV_per_atom": 38}, "structure": {"cell": {"a": 5.934, "c": 5.621}, "sites": [["Ba", "1a", 0, 0, 0], ["Ca", "2e", 0, 0.5, 0.5], ["La", "1c", 0.5, 0.5, 0], ["Pd", "1d", 0.5, 0.5, 0.5]], "relaxed_in": "r²SCAN", "before_relaxation": {"source": "a calculated one from the Alexandria database", "space_group": "P4/mmm", "cell": {"a": 5.918, "c": 5.654}, "sites": [["Ba", "1a", 0, 0, 0], ["Ca", "2e", 0, 0.5, 0.5], ["La", "1c", 0.5, 0.5, 0], ["Pd", "1d", 0.5, 0.5, 0.5]]}}, "notes_on_the_results": {"notes": ["The formation energy is relative to bcc Ba, fcc Ca, double hcp La and fcc Pd (ferromagnetic in r²SCAN, unlike the real metal; the moments lower that metal by about 10 meV per Pd atom).", "No lower state came from starting with parallel or opposed spins. The first, coarse run had moments, which died in the relaxation."]}, "run_times": {"relaxation_and_ground_state": ["The learned potential PET-MAD, first guess at the structure, which DFT may not use (5 atoms): 13 s on 4 vCPUs (AMD EPYC).", "r²SCAN single point, 11 runs: from 8 s (5 atoms, 180 k-points, light settings) to 31 s (10 atoms, 90 k-points, spin-polarised, light settings) on 4 vCPUs (AMD EPYC), summing to 3.0 min.", "r²SCAN single point (10 atoms, 128 k-points, spin-polarised, light settings): 15 s on 16 vCPUs (AMD EPYC).", "r²SCAN relaxation, 2 runs (5 atoms, 200 k-points, spin-polarised, 5 steps): 12 to 13 s each on 16 vCPUs (AMD EPYC).", "r²SCAN relaxation (5 atoms, 432 k-points, 4 steps): 26 s on 4 vCPUs (AMD EPYC).", "r²SCAN single point with band energies (5 atoms, 250 k-points, bands at 115 k-points): 15 s on 4 vCPUs (AMD EPYC).", "Together these used 26 vCPU-minutes."]}}